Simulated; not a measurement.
{"formula": "Bi4Si3O12", "space_group": "I-43d", "property": "relaxed structure and ground state", "method": {"name": "optB86b-vdW", "program": "VASP 6.6.1", "in_general": "The crystal is relaxed with density functional theory in VASP, a plane-wave PAW code, using optB86b-vdW, a nonlocal van der Waals functional, with spin. DFT starts from a learned potential's guess (PET-MAD or PET-OMat) where that lies near the starting structure, and from the starting structure too where the guess goes far. A few collinear magnetic orders are tried wherever a moment survives, and the relaxation keeps the starting symmetry unless such an order lowers it. All this is at 0 K, for perfectly ordered crystals, without zero-point energy, spin–orbit coupling or a Hubbard U. VASP gives the energies, forces and stresses, and our own optimiser moves the atoms and the cell, with the stress corrected for the finite cutoff.", "caveats": ["Spin–orbit coupling, which is left out, may narrow this gap. In our tests on 266 insulators with bismuth, pooled over methods from PBE and r²SCAN to hybrids and G₀W₀, it took 0.45 eV off the gap in the median, and up to 1.7."]}, "values": {"volume_Å3_per_atom": 14.43, "density_g_per_cm3": 6.74, "formation_energy_eV_per_atom": -2.133, "band_gap_eV": 3.99, "least_direct_gap_eV": 4.04, "magnetic_order": "none"}, "structure": {"cell": {"a": 10.312}, "sites": [["Bi", "16c", 0.0812, 0.0812, 0.0812], ["Si", "12a", 0.375, 0, 0.25], ["O", "48e", 0.0385, 0.1196, 0.6896]], "relaxed_in": "optB86b-vdW", "starting_structure": "a measured one from the Crystallography Open Database", "before_relaxation": {"space_group": "I-43d", "cell": {"a": 10.287}, "sites": [["Bi", "16c", 0.0849, 0.0849, 0.0849], ["Si", "12a", 0.375, 0, 0.25], ["O", "48e", 0.0389, 0.119, 0.691]]}}, "measured": ["Measured at an unlisted temperature: a = 10.287 Å (Zeitschrift für Kristallographie 212, 48, 1997; COD 9011510). The relaxed volume is 0.7% larger. In the measured cell, the relaxed fractional coordinates put every atom within 0.07 Å of its measured place."], "notes_on_the_results": {"notes": ["Relaxed Bi₄Si₃O₁₂: space group I-43d, 38 atoms in the primitive cell, 14.43 Å³ per atom, 6.74 g/cm³", "Neighbours: Bi has 6 O (3 at 2.21 and 3 at 2.57 Å). Si has 4 O at 1.64 Å [SiO₄ tetrahedron, angles 107 to 114°]. O has 1 Si at 1.64 Å and 2 Bi at 2.21 and 2.57 Å. The shortest Bi–Si distance is 3.55 Å and Bi–Bi 3.86 Å.", "Formation energy: −2.133 eV per atom, from rhombohedral Bi (space group R-3m), Si (space group Fd-3m) and O₂ molecules.", "Magnetism: no moments survive from a start with parallel spins.", "Band gap (optB86b-vdW): 3.99 eV, indirect, from H to a point near k = (0.53, 0, 0). At their nearest, the two edges' k-points lie 0.28 Å⁻¹ apart. The least direct gap is 4.04 eV, at a point near k = (0.8, 0, 0). Spin–orbit coupling, which is left out, may narrow this gap. In our tests on 266 insulators with bismuth, pooled over methods from PBE and r²SCAN to hybrids and G₀W₀, it took 0.45 eV off the gap in the median, and up to 1.7. Here k is in the reciprocal axes of the conventional cell."]}, "run_times": {"this_calculation": ["The learned potential PET-MAD, first guess at the structure, which DFT may not use (38 atoms): 10 s on 4 vCPUs (AMD EPYC).", "VASP, optB86b-vdW single point, 2 runs (38 atoms): 63 s (2×2×2 k-mesh, spin-polarised, light settings) and 3.2 min (32 k-points) on 32 vCPUs (AMD EPYC).", "The learned potential PET-OMat, finite-difference Hessian to precondition DFT's relaxation (38 atoms): 7 s on 4 vCPUs (AMD EPYC).", "VASP, optB86b-vdW relaxation (38 atoms, 2×2×2 k-mesh, 3 steps): 2.0 min on 32 vCPUs (AMD EPYC).", "VASP, optB86b-vdW single point with band energies (38 atoms, 3×3×3 k-mesh, bands at 58 k-points): 8.1 min on 32 vCPUs (AMD EPYC).", "Together these used 7.7 vCPU-hours."]}}